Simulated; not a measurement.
{"formula": "Sr5Cd2Sb5F", "space_group": "Cmcm", "property": "plasma frequency and Fermi velocity", "method": {"name": "r²SCAN+rVV10", "program": "The DFT code and BoltzTraP2 26.3.1", "known_error": "In our tests on 28 metals, its plasma frequencies missed the measured ones by 13% in the median and were mostly too high, most of all in the magnets Fe and FeSn, at 1.7 and 2.6 times the measured."}, "notes": ["BoltzTraP2 interpolated the bands from 6966 irreducible k-points. The sums over the Fermi surface are at 300 K, without spin–orbit coupling. The plasma frequency is Drude's, unscreened. All electrons are taken to have one mean free path λ, which isn't calculated. Correlations that make electrons heavier are left out."], "caution": "Some of these results are doubtful; see the notes after them.", "structure": {"cell": {"a": 4.753, "b": 22.161, "c": 14.777}, "sites": [["Sr", "4a", 0, 0, 0], ["Sr", "4c", 0, 0.0976, 0.25], ["Sr", "4c", 0, 0.8988, 0.25], ["Sr", "8f", 0, 0.2716, 0.12], ["Cd", "8f", 0, 0.3686, 0.586], ["Sb", "4c", 0, 0.7068, 0.25], ["Sb", "8f", 0, 0.1494, 0.5189], ["Sb", "8f", 0, 0.4954, 0.6546], ["F", "4c", 0, 0.3444, 0.25]], "relaxed_in": "r²SCAN+rVV10", "starting_structure": "a measured one from the Crystallography Open Database"}, "values": {"plasma_frequency_eV": 0.8, "rms_fermi_velocity_1e5_m_per_s": 3.36, "resistivity_times_mean_free_path_1e-16_ohm_m2": 275, "lowest_plasma_frequency_eV": 0.19, "highest_plasma_frequency_eV": 1.07, "resistivity_times_mean_free_path_along_best_axis_1e-16_ohm_m2": 165, "resistivity_times_mean_free_path_along_worst_axis_1e-16_ohm_m2": null}, "ground_state": {"method": "r²SCAN+rVV10", "program": "dft", "energy_above_hull_meV_per_atom": 0, "magnetic_order": "none"}, "notes_on_the_results": {"notes": ["The plasma frequency is 1.07 eV along c, 0.86 along a and 0.19 along b, with a root mean square of 0.80. On their own k-mesh, these sums have 0.065 states per eV and atom at the Fermi level.", "The resistivity times λ is 165 × 10⁻¹⁶ Ω m² along c, 217 along a and 3900 along b, with a harmonic mean of 275. A product of over 999 isn't given as a value, since it is only rough, and the k-mesh's noise can make it far too low.", "A plasma frequency under 0.2 eV may be mostly the k-mesh's noise.", "In this method it has few carriers, whose number rests on a slight overlap of the bands, so these figures are only rough.", "The remaining notes are on the crystal's structure and ground state.", "The ground state's bands, in r²SCAN+rVV10, touch or overlap only slightly, and that functional can close a real gap."]}, "run_times": {"this_property": ["r²SCAN+rVV10 single point with band energies, 19 runs (26 atoms, 81 k-points): from 35 s (bands at 28 k-points) to 7.2 min (bands at 1,284 k-points) on 16 vCPUs (AMD EPYC), summing to 63 min.", "BoltzTraP2, band interpolation and Boltzmann transport, 6 runs (26 atoms, 5 bands): from 2 s (28 irreducible k-points) to 30 s (2,568 irreducible k-points) on 4 vCPUs (AMD EPYC), summing to 43 s.", "BoltzTraP2, band interpolation and Boltzmann transport (26 atoms, 5 bands, 6,966 irreducible k-points): 2.5 min on 32 vCPUs (Intel Xeon).", "Together these used 18 vCPU-hours."]}}